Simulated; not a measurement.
{"formula": "Rb2ThBr4Cl2", "space_group": "C2/m", "property": "Bader charges", "method": {"name": "r²SCAN+rVV10, with Bader's analysis of the density", "program": "our DFT code", "known_error": "In our tests on over 100 crystals, our DFT code's and VASP's mean charges of an element differed by 0.01 e in the median, and by about 0.3 e at most, in perchlorates, where our DFT code's match a calculation with all the electrons."}, "notes": ["A Bader charge is not an oxidation state: in a salt it's usually smaller, and in an alloy it also counts how the atoms share the space.", "Our own script averages the atoms' charges, and gives any maximum of the density on a bond between two like atoms of a non-metal or metalloid to those atoms.", "The values leave out spin–orbit coupling.", "The remaining notes are on the crystal's structure and ground state.", "The gap of a halide in r²SCAN+rVV10 is typically 25 to 35% too narrow, by our tests."], "structure": {"cell": {"a": 13.061, "b": 7.726, "c": 7.93, "beta": 128.11}, "sites": [["Rb", "4i", 0.247, 0, 0.7633], ["Th", "2a", 0, 0, 0], ["Br", "8j", 0.0378, 0.2573, 0.2897], ["Cl", "4i", 0.2527, 0, 0.1844]], "relaxed_in": "r²SCAN+rVV10", "starting_structure": "a calculated one, made by putting other elements into a structure from the Materials Project or the Crystallography Open Database and relaxing it with the learned potential PET-OMat"}, "values": {"mean_charges_e": {"Rb": 0.88, "Th": 2.48, "Br": -0.7, "Cl": -0.72}, "mean_basin_volumes_Å3": {"Rb": 30.2, "Th": 20.4, "Br": 41.1, "Cl": 34.8}}, "ground_state": {"method": "r²SCAN+rVV10", "program": "our DFT code", "energy_above_hull_meV_per_atom": 34, "magnetic_order": "none"}, "run_times": {"this_property": ["Our DFT code, r²SCAN+rVV10 single point with Bader charges (9 atoms, 5×5×5 k-mesh): 16 s on 4 vCPUs (AMD EPYC)."]}}